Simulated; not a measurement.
{"formula": "Mg2Al2Se5", "space_group": "P-3m1", "property": "point defect", "of": {"defect": "Al on Se's site", "site": ["Se", "2d", "1/3", "2/3", 0.3956]}, "method": {"name": "DD-RSH-CAM supercell at one k-point, with the atoms held where r²SCAN+rVV10 left them after a search in PBEsol, and corrected for its size", "program": "VASP 6.6.1, with our DFT code for the band gap and the permittivities, and pydefect 0.10.1 for the correction"}, "notes": ["Charges from +3 to −3 were calculated, in a supercell of 63 atoms whose images lie 10.2 Å apart. There, at one mean-value k-point, away from Γ, VASP relaxed 24 defect structures with PBEsol, and then, with r²SCAN+rVV10, the best at each charge that the defect held. A relaxation stops, often at its first step in the second functional, once it is predicted to gain under 4 meV more in the first or 8 meV in the second, and that gain is counted. One that runs out of steps may have up to 50 meV left. The size correction (after Kumagai and Oba) uses a static permittivity of 7.3 to 10.5 by axis. Of three sites it is on the one that is lowest at a charge of −3, by 1.73 and 3.44 eV in PBEsol. Its other charges were started only there, and on another site its levels may differ.", "The remaining notes are on the crystal's structure and ground state.", "The gap in r²SCAN+rVV10 is typically 20 to 30% too narrow, by our tests."], "caution": "Some of these results are doubtful; see the notes after them.", "values": {"host_band_gap_eV": 2.7, "stable_charges": null, "transition_levels": [{"charges": "+3/+1", "above_valence_band_eV": null, "below_conduction_band_eV": null}, {"charges": "+1/-1", "above_valence_band_eV": null, "below_conduction_band_eV": null}, {"charges": "-1/-3", "above_valence_band_eV": null, "below_conduction_band_eV": null}]}, "structure": {"cell": {"a": 3.873, "c": 16.034}, "sites": [["Mg", "2d", "1/3", "2/3", 0.099], ["Al", "2d", "1/3", "2/3", 0.67], ["Se", "1a", 0, 0, 0], ["Se", "2d", "1/3", "2/3", 0.3956], ["Se", "2d", "1/3", "2/3", 0.8126]], "relaxed_in": "r²SCAN+rVV10", "starting_structure": "a calculated one from the Materials Project"}, "ground_state": {"method": "r²SCAN+rVV10", "program": "our DFT code", "energy_above_hull_meV_per_atom": 17, "magnetic_order": "none"}, "notes_on_the_results": {"notes": ["VASP then ran DD-RSH-CAM on six of the defect's structures and on the perfect cell, with the atoms held. Those are the states that were stable in r²SCAN or might become so, and the hybrid hasn't tested any other charge. The valence-band top is the perfect cell's highest level, moved by r²SCAN's step from its k-point to the true top, and the gap of 2.7 eV is DD-RSH-CAM's by our DFT code. DD-RSH-CAM's share of exact exchange falls from 100% at short range to 19% at long range, which is the inverse of the crystal's electronic permittivity, and is half way between at 0.4 Å.", "As the Fermi level rises through the gap, the defect's charge seems to go from +3 to +1, then −1, then −3. (+3/+1) isn't settled, and came out 1.45 eV above the valence-band top and 1.25 eV below the conduction-band bottom. It takes more than one electron at once (negative U), and there the charge +2 lies 0.20 eV higher. (+1/−1) isn't settled, and came out 1.50 eV above the valence-band top and 1.20 eV below the conduction-band bottom. It takes more than one electron at once (negative U), and there the charge 0 lies 0.49 eV higher. (−1/−3) isn't settled: at a charge of −2, the search for a trapped hole found only one that has at most a quarter of its orbital on any one atom, and whose depth this method can't give. Such a carrier can still be a small polaron that one atom shares with its neighbours. By r²SCAN or r²SCAN+rVV10, with the self-interaction taken out, most that we examined had over two thirds of their orbital on seven atoms. Whatever that state's energy, the charges −1 and −3 cross 2.44 eV above the valence-band top and 0.27 eV below the conduction-band bottom. The charge of −1 may not be stable at all, since the state at a charge of −2 may lie lower.", "Counting from the valence-band top, the study from r²SCAN+rVV10's energies, in HSE06's gap of 2.1 eV, has (+3/+1) at 1.00 eV; (+1/−1) at 1.09 eV; (−1/−3) unsettled at 1.99 eV. That puts (+3/+1) 1.13 eV and (+1/−1) 1.05 eV below HSE06's conduction-band bottom. Not all of that study's levels are settled.", "At a charge of −3, it has 4 Al at 2.53 to 2.84 Å, where Se had 3 Al at 2.47 Å, and lies 0.7 Å off the site, and one Al atom has moved 0.9 Å towards the defect's site. At a charge of −1, it has 3 Al at 2.46 Å, where Se had 3 Al at 2.47 Å. At a charge of +1, it has 2 Al at 2.43 to 2.49 Å and 2 Se at 2.47 to 2.69 Å, where Se had 3 Al at 2.47 Å (of which 1 Al is now 3.31 Å away), and lies 1.6 Å off the site, and one Al atom has moved 1.7 Å away from the defect's site. At a charge of +3, it has 3 Se at 2.40 to 2.57 Å and 1 Al at 2.43 Å, where Se had 3 Al at 2.47 Å (of which 2 Al are now 3.64 Å away), and lies 2.1 Å off the site, and 2 Al atoms have moved 1.5 Å away from the defect's site.", "No charge more positive than +3 was calculated, though it may reach one, so a level may be missing. At a charge of +3 it has moved so far that it is really an interstitial beside a vacancy. Only the nearest neighbours are listed, so longer bonds may be left out.", "The study in r²SCAN has these doubts, which the hybrid hasn't tested. A separate search, for the crystal's doping limits, found this defect lower, with a formation energy at the valence-band top of −0.76 eV at a charge of +5, −0.77 eV at +4, −1.68 eV at +3, −0.27 eV at +2 and 0.91 eV at +1, though perhaps on another site. So a stable charge or a level may be missing or wrong here."], "on_the_method": {"known_error": "This sort of defect wasn't checked systematically, but donors' levels deeper than 0.1 eV were 0.4 eV from measured ones on average, and anion vacancies' 0.2 eV."}}, "run_times": {"this_property": ["Our DFT code, r²SCAN DFPT permittivity and Born charges with their ground state (9 atoms, 98 k-points, 300-point k-mesh for the density and further k-points of its own for the field's response): 29 s on 16 vCPUs (AMD EPYC).", "Our DFT code, RPA@r²SCAN dielectric matrix at one q-point with its ground state (9 atoms, 4 k-points, 869 empty bands, 150 eV screening cutoff): 13 s on 16 vCPUs (AMD EPYC).", "Our DFT code, DD-RSH-CAM single point (9 atoms, 72 k-points): 36 s on 16 vCPUs (AMD EPYC).", "Our DFT code, DD-RSH-CAM's screened stand-in single point with band energies (9 atoms, 72 k-points, bands at 1 k-point): 44 s on 16 vCPUs (AMD EPYC).", "Our DFT code, r²SCAN single point, 2 runs (9 atoms): 9 s (72 k-points) and 9 s (225 k-points) on 4 vCPUs (AMD EPYC).", "Our DFT code, r²SCAN single point with band energies, 2 runs (9 atoms, 72 k-points): 9 s (bands at 3 k-points) and 12 s (bands at 55 k-points) on 4 vCPUs (AMD EPYC).", "Our DFT code, HSE06 single point with band energies (9 atoms, 72 k-points, bands at 1 k-point): 37 s on 16 vCPUs (AMD EPYC).", "Our DFT code, r²SCAN single point with band energies (9 atoms, 144 k-points, bands at 4 k-points): 7 s on 4 vCPUs (AMD EPYC).", "Our DFT code, r²SCAN DFPT Γ-point phonons, permittivity and Born charges with their ground state (9 atoms, 98 k-points, 300-point k-mesh for the density and further k-points of its own for the field's response): 44 s on 16 vCPUs (AMD EPYC).", "pydefect, finite-size charge corrections, 37 runs: 2 to 5 s each on 4 vCPUs, summing to 2.0 min.", "Its runs, timed or not, include those on the perfect crystal, and the semilocal search for the defect's structures."]}}